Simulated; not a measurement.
{"formula": "CaGeS2", "space_group": "Pmc2_1", "property": "band gap under pressure", "method": {"name": "r²SCAN, from cells of slightly less and more volume with the shape and atoms relaxed, at 0 K", "program": "dft", "known_error": "In our tests of r²SCAN on nine mostly stiff crystals without moments, the gap's dE/d ln V was on average 1.0 eV from the measured one and its dE/dP 7 meV per GPa, though a soft crystal's error per GPa can be many times that."}, "caution": "Some of these results are doubtful; see the notes after them.", "values": {"gap_slope_with_pressure_meV_per_GPa": null, "gap_slope_with_log_volume_eV": null, "least_direct_gap_slope_with_log_volume_eV": null, "hydrostatic_bulk_modulus_GPa": 43.1}, "structure": {"cell": {"a": 3.929, "b": 3.971, "c": 10.846}, "sites": [["Ca", "2a", 0, 0.1901, 0], ["Ge", "2b", 0.5, 0.3786, 0.2346], ["S", "2a", 0, 0.2402, 0.7252], ["S", "2b", 0.5, 0.3097, 0.4454]], "relaxed_in": "r²SCAN", "starting_structure": "a calculated one from the Open Quantum Materials Database"}, "ground_state": {"method": "r²SCAN", "program": "dft", "energy_above_hull_meV_per_atom": 87, "band_gap_eV": 0.84, "magnetic_order": "none"}, "notes_on_the_results": {"notes": ["With 2% less and more volume (steps of 0.02 in ln V), and the shape and atoms relaxed, the pressure changes by +1.00 and −0.72 GPa, which is a bulk modulus of 43.1 GPa. Each 1% of volume changes a by 0.11%, b by 0.45% and c by 0.44%.", "The r²SCAN gap changes by +18 meV when squeezed and by −44 meV when stretched. Those make no single slope. The squeezed side alone gives a dE/d ln V of −0.92 eV and the stretched side −2.22, and neither counts as a result.", "The least direct gap changes by +18 meV when squeezed and by −44 meV when stretched. Those make no single slope. The squeezed side alone gives a dE/d ln V of −0.92 eV and the stretched side −2.22, and neither counts as a result.", "The remaining notes are on the crystal's structure and ground state.", "At its size, the gap in r²SCAN is typically 20 to 40% too narrow, by our tests, and can be under half the real one."]}, "run_times": {"this_property": ["r²SCAN relaxation in a fixed cell, 8 runs (8 atoms, 240 k-points): from 11 s (4 steps) to 17 s (6 steps) on 16 vCPUs (AMD EPYC), summing to 1.9 min.", "r²SCAN single point with band energies, 3 runs (8 atoms, 128 k-points): from 17 s (bands at 48 k-points) to 19 s (bands at 47 k-points) on 4 vCPUs (AMD EPYC), summing to 54 s.", "Together these used 33 vCPU-minutes."]}}